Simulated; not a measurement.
{"formula": "RbPtUS3", "space_group": "Cmcm", "property": "relaxed structure and formation energy", "method": {"name": "r²SCAN", "program": "dft", "known_error": "On compounds of Pa to Cm in our tests, with or without rVV10, it missed over 50 measured formation enthalpies by 0.07 to 0.08 eV per atom and 147 volumes by 2.2% on average. Its competing phases and elements may have used any of our builds. Put on one zero, their energies agreed within 0.13 meV per atom in nine of ten, but about one magnetic run in fifty ended in another state."}, "notes": ["A learned potential took the relaxation's first steps, and DFT finished it. No distortion of lower symmetry was looked for, except any that an order of spins or orbitals brings, so the crystal may be unstable against one.", "The values with spin–orbit coupling rest on a further run, with no atom moved and the spins started along c. All the others leave it out. With Pa to Cm we haven't tested the coupling's effect on the formation energy against measurement, and it can differ much between functionals and between programs.", "The hull is built from a list of measured and predicted phases of these elements, in the same method. Most of those were relaxed by a learned potential and then loosely by DFT, which in a few left the potential's cell as it was.", "In our tests the cohesive energies of 22 transition metals missed by 0.4 eV per atom on average, and a compound carries its elements' errors in proportion.", "In our tests the cohesive energies of Th to Cm missed by up to 1 eV per atom.", "The states at the Fermi level are averaged over about 0.1 eV.", "A label such as S1 counts that element's sites, in the structure's order.", "The formation energy is relative to bcc Rb, fcc Pt, α-U and orthorhombic S₈.", "Our list of phases has no other structure of this formula, so none was compared.", "A partly filled 5f shell has several states in r²SCAN, and a calculation can end in one that is up to 0.1 eV per atom above the lowest, with another gap and another ranking of the magnetic orders.", "The moments on uranium are the spins alone, without the orbital moment, which opposes the spin and is usually as large or larger. The real moments on uranium, and their order, may be quite different, or they may vanish.", "Uranium has no stable isotope, so this crystal is radioactive.", "r²SCAN puts the filled 5f levels of uranium too high and the empty ones too low, which can close a gap, and then makes its magnetic order unreliable.", "r²SCAN can give a metal moments that are too large, or that the real one lacks, and can choose the wrong order."], "caution": "Some of these results are doubtful; see the notes after them.", "values": {"formation_energy_eV_per_atom": -1.393, "energy_above_hull_meV_per_atom": 37, "cohesive_energy_eV_per_atom": 4.85, "band_gap_eV": 0.0, "states_at_fermi_level_per_eV_per_atom": 0.43, "unenhanced_sommerfeld_coefficient_mJ_per_K2_per_mol_of_atoms": 1.01, "density_g_per_cm3": 6.87, "volume_Å3_per_atom": 24.77, "magnetic_order": "ferromagnetic", "kind_of_order_is_decided_in_this_method": false, "net_moment_μB_per_formula_unit": 1.36, "formation_energy_with_spin_orbit_eV_per_atom": -1.391, "band_gap_with_spin_orbit_eV": 0.0, "states_at_fermi_level_with_spin_orbit_per_eV_per_atom": 0.42, "dimensions_of_bonding": 3, "is_polar": false, "nearest_neighbours_Å": {"Pt–S": 2.39, "U–S": 2.7, "Rb–S": 3.38}, "neighbours": {"Rb": "8 S (2 at 3.38, 4 at 3.45 and 2 at 3.57 Å)", "Pt": "4 S (2 at 2.39 and 2 at 2.42 Å) and 4 U at 3.26 Å [PtS₄ tetrahedron, angles 108 to 115°]", "U": "6 S (2 at 2.70 and 4 at 2.72 Å) and 4 Pt at 3.26 Å [US₆ octahedron]", "S1": "2 Pt at 2.39 Å (110° apart), 2 U at 2.70 Å and 2 Rb at 3.38 Å", "S2": "1 Pt at 2.42 Å, 2 U at 2.72 Å and 3 Rb (2 at 3.45 and 1 at 3.57 Å)"}, "shortest_distances_of_other_pairs_Å": {"Rb–Pt": 3.83, "Rb–Rb": 3.92, "Pt–Pt": 3.92, "U–U": 3.92}, "lowest_mixture_of_other_formulas": [{"formula": "Rb2Pt3US6", "space_group": "Fmmm", "share_of_atoms": 0.471, "formation_energy_eV_per_atom": -1.167, "structure_is_from": "the Materials Project"}, {"formula": "Rb2U2S5", "space_group": "Cmce", "share_of_atoms": 0.265, "formation_energy_eV_per_atom": -1.759, "structure_is_from": "Alexandria"}, {"formula": "RbU2S4", "space_group": "P2/m", "share_of_atoms": 0.206, "formation_energy_eV_per_atom": -1.839, "structure_is_from": "Alexandria"}, {"formula": "UPt5", "space_group": "F-43m", "share_of_atoms": 0.059, "formation_energy_eV_per_atom": -0.625, "structure_is_from": "the Materials Project"}], "energy_above_that_mixture_meV_per_atom": 37}, "structure": {"cell": {"a": 3.919, "b": 14.803, "c": 10.246}, "sites": [["Rb", "4c", 0, 0.2559, 0.25], ["Pt", "4c", 0, 0.5338, 0.25], ["U", "4a", 0, 0, 0], ["S", "4c", 0, 0.9416, 0.25], ["S", "8f", 0, 0.3777, 0.551]], "relaxed_in": "r²SCAN", "before_relaxation": {"source": "a calculated one from the Alexandria database", "space_group": "Cmcm", "cell": {"a": 3.972, "b": 14.855, "c": 10.153}, "sites": [["Rb", "4c", 0, 0.2548, 0.25], ["Pt", "4c", 0, 0.5352, 0.25], ["U", "4a", 0, 0, 0], ["S", "4c", 0, 0.9418, 0.25], ["S", "8f", 0, 0.3809, 0.5474]]}}, "notes_on_the_results": {"notes": ["One compound that might be among its lowest competing phases, Rb₂Pt₄U₆S₁₇ (structure by analogy, space group P4/mnc, with 58 atoms in its primitive cell), went uncalculated, so the energy above the hull may be too low.", "Another state ties with parallel spins, which are shown by convention.", "Through its 4 S, Pt shares edges with 4 U, and corners with 2 Pt (Pt–S–Pt 110°). Through its 6 S, U shares edges with 4 Pt and 2 U, and corners with 2 U (U–S–U 143°). That count leaves out Rb.", "The magnetic order is undecided, since the lowest states are too close to rank with confidence."]}, "run_times": {"relaxation_and_ground_state": ["The learned potential PET-OMat, first guess at the structure, which DFT may not use (12 atoms): 6 s on 4 vCPUs (Intel Xeon).", "r²SCAN single point, 2 runs (12 atoms): 25 s (48 k-points, spin-polarised) and 26 s (160 k-points, light settings) on 4 vCPUs (Intel Xeon).", "r²SCAN single point, 13 runs (spin-polarised): from 11 s (12 atoms, 160 k-points, light settings) to 3.1 min (24 atoms, 96 k-points, light settings) on 16 vCPUs (Intel Xeon), summing to 14 min.", "r²SCAN relaxation (12 atoms, 144 k-points, spin-polarised, 8 steps): 3.2 min on 16 vCPUs (Intel Xeon).", "r²SCAN relaxation (24 atoms, 60 k-points, spin-polarised, 8 steps): 23 min on 32 vCPUs (Intel Xeon).", "r²SCAN relaxation, with its SCF unconverged (24 atoms, 60 k-points, spin-polarised): 11 min on 16 vCPUs (Intel Xeon).", "r²SCAN single point with band energies (12 atoms, 320 k-points, bands at 160 k-points, spin-polarised): 41 s on 16 vCPUs (Intel Xeon).", "r²SCAN single point with density of states (12 atoms, 81 k-points, 648-point k-mesh for the density of states, spin-polarised): 20 s on 16 vCPUs (Intel Xeon).", "r²SCAN+SOC single point with density of states (12 atoms, 81 k-points, 648-point k-mesh for the density of states): 88 s on 16 vCPUs (Intel Xeon).", "Together these used 20 vCPU-hours."]}}